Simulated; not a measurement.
{"formula": "KCeTiO4", "space_group": "P4/nmm", "property": "orbital make-up of the electronic states", "method": {"name": "r²SCAN+U (U = 1 eV on Ce and 1.4 eV on Ti), with Löwdin's projections of the states", "program": "dft", "known_error": "We haven't tested it with a U on an f shell, and without a U another choice of orbitals often changes a share by 10 to 60% of itself, and typically moves a centre by 0.1 eV, or by 0.3 for an early metal's d and 0.7 for a metal's p."}, "notes": ["The DFT code projects the states on free atoms' orbitals, made orthogonal by Löwdin's method, and our own script averages over energy, so counts and shares are approximate.", "A shell's centre is the mean energy of the middle 80% of its filled states, over all its element's atoms, and its marks are the means around their 10% and 90% points. Its count includes its share of the bonds, so a formally empty shell has one too.", "What a shell has below the lowest energy that is counted, as in the 2s bands of N, O and F, is left out, so its count can be short.", "Energies are from the valence-band top, and states are counted down to −12 eV, or −17 for K 3p. A shell may have gaps between its marks, so its centre is a mean and needn't be a level. Weight in a distant band can pull a mark far out, and the centre too.", "The U lowers the filled states of the shell that it acts on and raises the empty ones, so these figures depend on its size.", "The shares of the highest filled and the lowest empty state are means over any states that are degenerate with them. Those within 0.3 eV can differ, since a flatter band nearby can outweigh that state.", "Most metals' empty p shells aren't projected on, so their neighbours' counts and shares take in part of that weight.", "The d shell of Ce is wide enough to take in part of the neighbours' states, so its weight in the filled states can be too high.", "These states are calculated without spin–orbit coupling, which would split Ce 4f.", "The remaining notes are on the crystal's structure and ground state.", "In our tests on UO₂, CeO₂ and CeF₃, the gap in r²SCAN+U was about 1 to 3 eV too narrow (against the measured gaps in Chen and Kaltsoyannis, J. Phys. Chem. C 126, 11426, 2022; Lukens et al., Chemical Science, 2023; and Itoh et al., Journal of Luminescence, 2009).", "r²SCAN+U can choose the wrong magnetic order, or give one to a crystal that really has none."], "caution": "The crystal's structure or ground state is in some doubt; see the notes after the results.", "structure": {"origin_choice": 2, "cell": {"a": 3.824, "c": 13.462}, "sites": [["K", "2c", 0.25, 0.25, 0.0923], ["Ce", "2c", 0.25, 0.25, 0.3958], ["Ti", "2c", 0.25, 0.25, 0.7572], ["O", "2c", 0.25, 0.25, 0.5677], ["O", "2c", 0.25, 0.25, 0.8869], ["O", "4f", 0.75, 0.25, 0.2744]], "relaxed_in": "r²SCAN+U (U = 1 eV on Ce and 1.4 eV on Ti)", "starting_structure": "a calculated one, made by putting other elements into a structure from the Materials Project or the Crystallography Open Database and relaxing it with the learned potential PET-OMat"}, "values": {"filled_shells": {"K 3p": {"electrons_per_atom": 5.9, "centre_eV": -14.62, "lower_mark_eV": -14.8, "upper_mark_eV": -14.5}, "Ce 5d": {"electrons_per_atom": 1.2, "centre_eV": -4.85, "lower_mark_eV": -6.4, "upper_mark_eV": -3.5}, "Ce 4f": {"electrons_per_atom": 1.2, "centre_eV": -0.55, "lower_mark_eV": -3.8, "upper_mark_eV": -0.1}, "Ti 3d": {"electrons_per_atom": 2.0, "centre_eV": -5.6, "lower_mark_eV": -6.6, "upper_mark_eV": -4.2}, "O 2p": {"electrons_per_atom": 4.9, "centre_eV": -4.6, "lower_mark_eV": -6.4, "upper_mark_eV": -3.3}}, "shares_within_0.3_eV_of_the_valence_band_top_percent": {"Ce 4f": 97, "O 2p": 2, "Ce 5d": 1}, "shares_within_0.3_eV_of_the_conduction_band_bottom_percent": {"Ti 3d": 91, "Ce 4f": 3, "O 2p": 3, "Ce 5d": 2}, "shares_of_the_highest_filled_state_percent": {"Ce 4f": 94, "O 2p": 6}, "shares_of_the_lowest_empty_state_percent": {"Ti 3d": 93, "Ce 4f": 4, "Ce 5d": 2}, "other_spins_edge_below_the_valence_band_top_eV": 2.86, "other_spins_edge_above_the_conduction_band_bottom_eV": 0.02, "top_and_bottom_have_opposite_spins": false}, "ground_state": {"method": "r²SCAN+U", "program": "dft", "energy_above_hull_meV_per_atom": 0, "magnetic_order": "ferromagnetic", "kind_of_order_is_decided_in_this_method": false}, "notes_on_the_results": {"notes": ["The highest energy at which K 3p holds most of the states is −14.43 eV, and the next band begins 7.10 eV above that.", "The remaining notes are on the crystal's structure and ground state.", "The magnetic order is undecided, since the lowest states are too close to rank with confidence.", "An order of the f orbitals strains the crystal by up to 0.3%, which is averaged out in the structure that is given.", "The electrons with a U may settle in several states, and this is the lowest that a search found in this cell."]}, "run_times": {"this_property": ["r²SCAN+U single point with density of states (14 atoms, 192 k-points, 1,125-point k-mesh for the density of states, spin-polarised): 81 s on 16 vCPUs (Intel Xeon)."]}}